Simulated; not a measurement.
{"formula": "K3Bi", "space_group": "P6_3/mmc", "property": "refractive index and optical absorption", "method": {"name": "r²SCAN+rVV10 by independent particles, moved to HSE06's gap, without excitons, local fields, phonons or spin–orbit coupling", "program": "dft", "known_error": "In our test on PbTe, whose gap spin–orbit coupling nearly closes, this method falsely made it a solar cell of 28% efficiency."}, "notes": ["If p, d or f levels of Bi form a band edge, spin–orbit coupling mixes them, which can shrink the spread between polarisations.", "The onsets share the error of HSE06's gap. In our tests on 56 compounds of Tl, Pb or Bi, HSE06 without spin–orbit coupling missed the measured gap by 0.5 eV on average, and was usually too wide.", "The remaining notes are on the crystal's structure and ground state.", "The ground state's two gaps alone don't show whether spin–orbit coupling has inverted the bands.", "Without spin–orbit coupling, the gap in r²SCAN+rVV10 of a compound of Pb, Bi or Po can be far wider than the real one, as it is in PbTe and Bi₂Te₃.", "With spin–orbit coupling a gap in r²SCAN+rVV10 is usually too narrow, unless the bands are inverted, so it needn't be nearer the real one than the gap without."], "caution": "Some of these results are doubtful; see the notes after them.", "structure": {"cell": {"a": 6.127, "c": 10.858}, "sites": [["K", "2b", 0, 0, 0.25], ["K", "4f", "1/3", "2/3", 0.5827], ["Bi", "2c", "1/3", "2/3", 0.25]], "relaxed_in": "r²SCAN+rVV10", "starting_structure": "a measured one from the Crystallography Open Database"}, "values": {"refractive_index_at_long_wavelengths": 2.81, "electronic_permittivity": 7.89, "refractive_index_at_589_nm": 2.9, "refractive_index_at_589_nm_by_polarisation": {"across c": 3.06, "along c": 2.67}, "birefringence_at_long_wavelengths": 0.193, "birefringence_at_589_nm": 0.392, "abbe_number": null, "onset_of_direct_absorption_at_1_per_μm_eV": 0.62, "onset_above_band_gap_eV": 0.08, "onset_of_direct_absorption_at_10_per_μm_eV": 1.77, "direct_absorption_at_589_nm_per_μm": 37, "efficiency_of_an_ideal_solar_cell_0.5_μm_thick_by_direct_absorption_percent": 15.6}, "ground_state": {"method": "r²SCAN+rVV10", "program": "dft", "energy_above_hull_meV_per_atom": 0, "magnetic_order": "none"}, "notes_on_the_results": {"notes": ["Spin–orbit coupling takes much of HSE06's gap, so this spectrum, which lacks it, may be far from the real one.", "Every transition is moved up by 0.09 eV, which makes the least direct gap 0.54 eV, as in HSE06. That is also its band gap.", "The transition across r²SCAN+rVV10's least direct gap, at Γ, is allowed: its Kane energy 2|p|²/m is 1.65 eV, as a mean over polarisations (0.00 across c and 5.0 along c). That is summed over the 3 transitions within about 0.03 eV of the lowest. Another strong transition lies only 0.08 eV higher, and isn't counted.", "Some polarisation reaches 1 per μm at 0.56 eV, and at 0.65 eV all of them do, a spread of 0.09 eV. By axis, it is first reached at 0.65 eV across c and 0.56 eV along c.", "Up to 8 eV, the mean ε₂, smoothed, has peaks of 9.5 at 2.1 eV, 10 at 3.0 eV, 7.2 at 3.6 eV and 2.5 at 6.9 eV.", "Light of 589 nm lies above the direct gap, so the index there is the real part of a complex one, which we haven't tested and which can change fast with the wavelength. The mean index doesn't rise from 656 nm to 486, where it is 3.58 and 2.11, so it has no Abbe number.", "Sunlight (AM1.5G) offers 65.5 mA/cm² above the band gap of 0.54 eV, of which a film 500 nm thick on a mirror, with no reflection at its front, absorbs 62.1. With only the radiative loss of a perfect absorber with that gap, a film's efficiency would be 15.6%.", "Spin–orbit coupling, which is left out, narrows the least direct gap by 0.48 eV, and may move the onsets by as much. A solar cell's efficiency could be far from this one.", "Spin–orbit coupling may invert these bands, which would make this spectrum's edge false."]}, "run_times": {"this_property": ["HSE06 single point with band energies (8 atoms, 75 k-points, bands at 6 k-points): 28 s on 16 vCPUs (AMD EPYC).", "r²SCAN+rVV10 single point with independent-particle optics, 2 runs (8 atoms, 144 k-points): 18 s (1 k-point for the optics, 12 empty bands) and 3.1 min (59 empty bands) on 4 vCPUs (AMD EPYC).", "Together these used 21 vCPU-minutes."]}}